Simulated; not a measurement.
{"formula": "Pa(SO4)2Cl", "space_group": "P-3m1", "property": "band gap", "method": {"name": "HSE06, without phonons or spin–orbit coupling, but for the values that name the coupling", "program": "dft", "known_error": "In our three tests on gaps that end in an empty f level, HSE06 without spin–orbit coupling lay 0 to 1.1 eV above the measured optical gap."}, "notes": ["The change that spin–orbit coupling makes to the gap is from HSE06 made self-consistent with it.", "The remaining notes are on the crystal's structure and ground state.", "Few compounds of Pa have been made, so a missing competing phase is likelier than usual."], "values": {"band_gap_eV": 3.2, "gap_type": "indirect", "valence_top_at": "M", "conduction_bottom_at": "A", "least_direct_gap_eV": 3.36, "least_direct_gap_at": "A", "band_gap_with_spin_orbit_eV": 3.02, "least_direct_gap_with_spin_orbit_eV": 3.15}, "structure": {"cell": {"a": 6.018, "c": 5.535}, "sites": [["Pa", "1a", 0, 0, 0], ["S", "2d", "1/3", "2/3", 0.2475], ["Cl", "1b", 0, 0, 0.5], ["O", "2d", "1/3", "2/3", 0.5045], ["O", "6i", 0.2016, 0.7984, 0.1417]], "relaxed_in": "r²SCAN", "starting_structure": "a calculated one from the Alexandria database"}, "ground_state": {"method": "r²SCAN", "program": "dft", "energy_above_hull_meV_per_atom": 0, "band_gap_eV": 2.05, "band_gap_with_spin_orbit_eV": 1.86, "magnetic_order": "none"}, "run_times": {"this_property": ["HSE06 single point with band energies, 2 runs (12 atoms): 29 s (3×3×3 k-mesh, bands at 3 k-points) and 54 s (4×4×4 k-mesh, bands at 4 k-points) on 16 vCPUs (AMD EPYC).", "HSE06+SOC single point with band energies (12 atoms, 3×3×3 k-mesh, bands at 3 k-points): 2.1 min on 16 vCPUs (AMD EPYC).", "Together these used 56 vCPU-minutes."]}}